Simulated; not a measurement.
{"formula": "InGaSb2", "space_group": "I-42d", "property": "Seebeck coefficient against doping and temperature", "of": {"carriers": "holes"}, "method": {"name": "Boltzmann equation at a constant relaxation time, on r²SCAN's bands with spin–orbit coupling and without rVV10", "program": "The DFT code and BoltzTraP2 26.3.1", "known_error": "In our tests on six undoped semimetals at 300 K, it had the wrong sign in four, and missed the measured coefficients by 9 to 177 μV/K. In later tests with the DFT code on ScAs and WSi₂, whose bands overlap by over 1 eV, it had the right signs, and missed their small coefficients by up to 7 μV/K. In our tests on 18 doped crystals with gaps under 1 eV in r²SCAN, it missed 76 measured coefficients by 24 μV/K in the median, and nine in ten by under 100. The valence and conduction bands come so close near the Fermi level that the interpolation may not follow them, which our checks wouldn't show. That can put the mean conductivities about 10% off, the first set's mean coefficients about 10% or 10 μV/K, whichever is more, and the other values perhaps further."}, "notes": ["The undoped values hang on the gap, and the coefficient above all on the assumption that electrons and holes have the same relaxation time. At 300 K they hold only for a perfect crystal, since a real one's defects can outnumber so few carriers.", "Each mass is that of one parabolic band with as many holes and the same conductivity or Seebeck coefficient. Those are of the holes alone, and count the undoped crystal's own among them.", "The values without an axis are for grains of all orientations side by side.", "While one sign of carrier conducts, the coefficient depends on how the relaxation time changes with energy, and not on its length. The second set of values has scattering in proportion to the density of states, which in doped crystals missed measurements by more, nearly always falling short, and sometimes had the wrong sign.", "Doping only moves the Fermi level in the static crystal's bands, which is crude at 10²¹ per cm³. Phonon drag and polarons are left out, and whether the crystal can be so doped or so heated isn't calculated.", "The remaining notes are on the crystal's structure and ground state.", "The ground state's two gaps alone don't show whether spin–orbit coupling has inverted the bands.", "With spin–orbit coupling a gap in r²SCAN+rVV10 is usually too narrow, unless the bands are inverted, so it needn't be nearer the real one than the gap without."], "caution": "Some of these results are doubtful; see the notes after them.", "structure": {"cell": {"a": 6.322, "c": 12.56}, "sites": [["In", "4a", 0, 0, 0], ["Ga", "4b", 0, 0, 0.5], ["Sb", "8d", 0.2729, 0.25, 0.125]], "relaxed_in": "r²SCAN+rVV10", "starting_structure": "a calculated one from the Alexandria database"}, "values": {"net_doping_per_cm3": [1e+18, 1e+19, 1e+20, 1e+21], "seebeck_coefficient_microvolt_per_K": {"300 K": [232, 198, 68, null], "600 K": [-24, 241, 128, null], "900 K": [-97, 134, 175, null]}, "seebeck_coefficient_with_scattering_by_density_of_states_microvolt_per_K": {"300 K": [-217, -57, 32, null], "600 K": [-68, -169, 15, null], "900 K": [-39, -94, -87, null]}, "seebeck_coefficient_by_axis_microvolt_per_K": {"a": {"300 K": [231, 198, 68, null], "600 K": [-25, 241, 128, null], "900 K": [-104, 130, 175, null]}, "c": {"300 K": [233, 198, 67, null], "600 K": [-22, 241, 128, null], "900 K": [-83, 142, 176, null]}}, "conductivity_over_relaxation_time_1e18_per_ohm_m_s": {"300 K": [0.12, 0.87, 7.7, null], "600 K": [0.47, 0.89, 7.4, null], "900 K": [1.2, 1.2, 7.1, null]}, "conductivity_over_relaxation_time_by_axis_1e18_per_ohm_m_s": {"a": {"300 K": [0.11, 0.86, 7.6, null], "600 K": [0.47, 0.88, 7.4, null], "900 K": [1.2, 1.2, 7.0, null]}, "c": {"300 K": [0.12, 0.88, 7.8, null], "600 K": [0.48, 0.9, 7.5, null], "900 K": [1.2, 1.2, 7.2, null]}}, "undoped_seebeck_coefficient_microvolt_per_K": {"300 K": -114, "600 K": -90, "900 K": -124}, "undoped_seebeck_coefficient_with_scattering_by_density_of_states_microvolt_per_K": {"300 K": -88, "600 K": -40, "900 K": -32}, "undoped_seebeck_coefficient_by_axis_microvolt_per_K": {"a": {"300 K": -114, "600 K": -92, "900 K": -131}, "c": {"300 K": -114, "600 K": -88, "900 K": -109}}, "undoped_conductivity_over_relaxation_time_1e18_per_ohm_m_s": {"300 K": 0.16, "600 K": 0.59, "900 K": 1.3}, "undoped_conductivity_over_relaxation_time_by_axis_1e18_per_ohm_m_s": {"a": {"300 K": 0.16, "600 K": 0.59, "900 K": 1.3}, "c": {"300 K": 0.16, "600 K": 0.59, "900 K": 1.3}}, "undoped_carriers_of_each_sign_per_cm3": {"300 K": 9.7e+16, "600 K": 7e+17, "900 K": 3e+18}, "fermi_level_below_the_valence_band_top_eV": {"300 K": [-0.05, 0.02, 0.16, null], "600 K": [-0.14, -0.03, 0.14, null], "900 K": [-0.19, -0.1, 0.11, null]}, "conductivity_mass_in_electron_masses": {"300 K": [0.32, 0.33, 0.37, null], "600 K": [0.35, 0.35, 0.38, null], "900 K": [0.37, 0.38, 0.4, null]}, "seebeck_mass_in_electron_masses": {"300 K": [0.44, 0.44, 0.5, null], "600 K": [0.48, 0.48, 0.53, null], "900 K": [0.52, 0.53, 0.57, null]}, "highest_power_factor_over_relaxation_time_1e10_W_per_m_K2_s": {"300 K": 3.9, "600 K": 13, "900 K": 29}, "doping_at_that_power_factor_per_cm3": {"300 K": 3e+19, "600 K": 9e+20, "900 K": 9e+20}, "seebeck_coefficient_at_that_power_factor_microvolt_per_K": {"300 K": 124, "600 K": 51, "900 K": 76}, "with_a_coefficient_of_at_least_100_microvolt_per_K": {"highest_power_factor_over_relaxation_time_1e10_W_per_m_K2_s": {"600 K": 12, "900 K": 27}, "doping_at_that_power_factor_per_cm3": {"600 K": 2e+20, "900 K": 4e+20}, "seebeck_coefficient_at_that_power_factor_microvolt_per_K": {"600 K": 102, "900 K": 101}}, "gap_of_these_bands_eV": 0.07}, "ground_state": {"method": "r²SCAN+rVV10", "program": "dft", "energy_above_hull_meV_per_atom": 5, "magnetic_order": "none"}, "notes_on_the_results": {"notes": ["The undoped crystal's own electrons and holes change the coefficient by 10 μV/K or more up to 10¹⁸ per cm³ at 300 K, up to 10¹⁹ at 600 K and up to 10¹⁹ at 900 K, and the second set's often at heavier doping and lower temperature too. Those values, of which some even have their sign reversed, hang on the gap, and on giving electrons and holes the same relaxation time. r²SCAN usually makes a gap too narrow. HSE06 gives these bands a gap of 0.39 eV.", "The bands have a gap of 0.07 eV, against a gap of 0.28 eV without spin–orbit coupling. A narrow gap or an overlap can change much with the method, and these results with it.", "Within 0.3 eV of their top, the valence bands have maxima at Γ (one valley, shared by 2 bands).", "The sums count the calculated bands' states within 1.2 eV of the band edges, with BoltzTraP2's limit on the Fermi function's argument (fd._FD_XMAX) set to 60. For the second set, our script finds the mean squared velocity at each energy in bins of 0.005 meV, on up to eight randomly shifted k-meshes.", "BoltzTraP2 interpolated the bands from 146 k-points that symmetry leaves distinct, and misses further points near the edges by about 3 meV. As a check, the sums were repeated with those further points in the interpolation, and on a coarser mesh of the interpolated bands, each time with other random shifts. That changes the given tables of Seebeck coefficients and conductivities by 10% or less, with a coefficient's size taken as at least 86 μV/K and at most 500.", "A null Seebeck coefficient at one doping is where the Fermi level would lie over 0.5 eV beyond the gap, which wasn't calculated.", "The highest power factor is sought among the dopings of 10¹⁷ to 10²¹ per cm³ that give the coefficient the carriers' own sign, and leave the Fermi level within 0.5 eV of the gap. At 600 and 900 K it is still rising at one of those limits. At 600 and 900 K its coefficient is under 100 μV/K in size, so the carriers' own conduction of heat would leave a poor thermoelectric.", "The remaining notes are on the crystal's structure and ground state.", "In r²SCAN+rVV10, a gap as narrow as this crystal's is often half the real one, or less."]}, "run_times": {"this_property": ["r²SCAN single point, 2 runs (8 atoms): 7 s (36 k-points) and 12 s (147 k-points) on 4 vCPUs (AMD EPYC).", "r²SCAN single point with band energies, 3 runs (8 atoms, 5×5×5 k-mesh): from 10 s (bands at 3 k-points) to 24 s (bands at 61 k-points) on 4 vCPUs (AMD EPYC), summing to 44 s.", "r²SCAN+SOC single point with band energies, 4 runs (8 atoms, 75 k-points): from 15 s (bands at 20 k-points) to 37 s (bands at 83 k-points) on 16 vCPUs (AMD EPYC), summing to 98 s.", "BoltzTraP2, band interpolation and Boltzmann transport, 3 runs (8 atoms, 10 bands): from 18 s (182 irreducible k-points) to 40 s (146 irreducible k-points) on 4 vCPUs (AMD EPYC), summing to 79 s.", "BoltzTraP2, band interpolation and search for valleys (8 atoms, 10 bands, 146 irreducible k-points): 8 s on 4 vCPUs (Intel Xeon).", "Together these used 36 vCPU-minutes."]}}